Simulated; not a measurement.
{"formula": "Na3Bi", "space_group": "P6_3/mmc", "property": "surface energy and band edges", "of": {"face": "(1 0 -1 0)", "termination": "half a plane of Na, with Na2Bi at 1.56 Å beneath it as cut"}, "method": {"name": "r²SCAN+rVV10 on a slab, with HSE06 for the band edges that are marked so", "program": "dft", "known_error": "In our tests on ten faces, ionisation energies were on average 0.4 eV off in HSE06 and 0.8 in r²SCAN, and up to 1.1 and 1.7 too low (MgO), and seven faces' affinities 0.3 and 0.4 eV off on average, and up to 0.9 and 1.2; the surface energy is untested."}, "notes": ["The cut leaves half of one plane on each side, and a face that ends in a whole plane can have very different values.", "The slab is bare and stoichiometric. A learned potential (PET-OMat) chose its cut and starting positions, from which r²SCAN+rVV10 relaxed it, with its middle held. A reconstruction may have been missed.", "The remaining notes are on the crystal's structure and ground state.", "Without spin–orbit coupling, the gap in r²SCAN+rVV10 of a compound of Pb, Bi or Po can be far wider than the real one, as it is in PbTe and Bi₂Te₃.", "With spin–orbit coupling a gap in r²SCAN+rVV10 is usually too narrow, so it needn't be nearer the real one than the gap without."], "caution": "Some of these results are doubtful; see the notes after them.", "values": {"surface_energy_J_per_m2": 0.35, "ionisation_energy_eV": 2.89, "electron_affinity_eV": 2.61, "ionisation_energy_hse06_eV": 2.95, "electron_affinity_hse06_eV": 2.7, "gap_at_face_eV": 0.28, "tensile_surface_stress_averaged_over_directions_N_per_m": 0.4, "outer_atoms_move_out_from_slab_middle_A": {"Na": -0.07}}, "structure": {"cell": {"a": 5.397, "c": 9.601}, "sites": [["Na", "2b", 0, 0, 0.25], ["Na", "4f", "1/3", "2/3", 0.5832], ["Bi", "2c", "1/3", "2/3", 0.25]], "relaxed_in": "r²SCAN+rVV10", "starting_structure": "a measured one from the Crystallography Open Database", "slab": {"atoms": 40, "thickness_A": 23.4, "surface_cell": {"a": 5.4, "b": 9.6, "gamma": 90.0}}}, "ground_state": {"method": "r²SCAN+rVV10", "program": "dft", "energy_above_hull_meV_per_atom": 0, "magnetic_order": "none"}, "notes_on_the_results": {"notes": ["The cut breaks 11.6 Na–Bi (3.12 to 3.50 Å) bonds per nm², besides 19.3 Na–Na (3.50 Å) contacts, for the two new faces together.", "The values leave out spin–orbit coupling, which takes the crystal's gap from 0.28 to 0.00 eV, and can move both band edges. If it inverts the bands, the real face may have states that cross the gap."]}, "run_times": {"this_property": ["The learned potential PET-OMat, first guess at the structure, which DFT may not use (8 atoms): 11 s on 4 vCPUs (AMD EPYC).", "The learned potential PET-OMat, screening and relaxations of candidate slabs, 3 runs (at most 128 atoms): from 40 s (1 face) to 6.2 min (13 faces) on 16 vCPUs, summing to 8.1 min.", "r²SCAN+rVV10 relaxation in a fixed cell, 6 runs (cell with vacuum): from 9 s (16 atoms, 25 k-points, 4 steps) to 37 s (40 atoms, 10 k-points, 5 steps) on 16 vCPUs (AMD EPYC), summing to 2.1 min.", "r²SCAN+rVV10 single point, 6 runs: from 5 s (8 atoms, 144 k-points) to 26 s (24 atoms, 6 k-points, cell with vacuum) on 4 vCPUs (AMD EPYC), summing to 66 s.", "r²SCAN+rVV10 single point, 6 runs (cell with vacuum): from 10 s (24 atoms, 36 k-points) to 31 s (40 atoms, 18 k-points) on 16 vCPUs (AMD EPYC), summing to 1.8 min.", "r²SCAN+rVV10 single point with band energies, 3 runs (cell with vacuum): from 12 s (24 atoms, 36 k-points, bands at 12 k-points) to 53 s (40 atoms, 18 k-points, bands at 22 k-points) on 16 vCPUs (AMD EPYC), summing to 1.9 min.", "r²SCAN+rVV10 single point with band energies, 2 runs (8 atoms, bands at 1 k-point): 4 s (81 k-points) and 5 s (75 k-points) on 4 vCPUs (AMD EPYC).", "HSE06 single point with band energies (8 atoms, 75 k-points, bands at 1 k-point): 14 s on 16 vCPUs (AMD EPYC).", "HSE06 single point with band energies, 2 runs (8 atoms, 75 k-points, bands at 3 k-points): 17 to 18 s each on 16 vCPUs (AMD EPYC).", "HSE06 single point, 3 runs (cell with vacuum): from 17 s (16 atoms, 9 k-points) to 59 s (24 atoms, 6 k-points) on 16 vCPUs (AMD EPYC), summing to 2.0 min.", "Together these used 4.5 vCPU-hours.", "These runs were for 3 cuts of its faces together."]}}